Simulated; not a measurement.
{"formula": "Sr2ZnAs2", "space_group": "Cmc2_1", "property": "relaxed structure and formation energy", "method": {"name": "r²SCAN+rVV10", "program": "dft", "known_error": "On compounds with a large volume per atom in our tests, it missed measured formation enthalpies by 0.06 eV per atom and volumes by 1.7% on average. Its competing phases and elements may have used any of our builds. Put on one zero, their energies agreed within 0.13 meV per atom in nine of ten, but about one magnetic run in fifty ended in another state."}, "notes": ["A learned potential took the relaxation's first steps, and DFT finished it. No distortion of lower symmetry was looked for, except any that an order of spins or orbitals brings, so the crystal may be unstable against one.", "The hull is built from a list of measured and predicted phases of these elements, in the same method. Most of those were relaxed by a learned potential and then loosely by DFT, which in a few left the potential's cell as it was.", "A label such as Sr1 counts that element's sites, in the structure's order."], "caution": "Some of these results are doubtful; see the notes after them.", "structure": {"cell": {"a": 4.323, "b": 16.443, "c": 7.539}, "sites": [["Sr", "4a", 0, 0.0326, 0], ["Sr", "4a", 0, 0.2065, 0.3288], ["Zn", "4a", 0, 0.4075, 0.1462], ["As", "4a", 0, 0.1659, 0.7259], ["As", "4a", 0, 0.4372, 0.7949]], "relaxed_in": "r²SCAN+rVV10", "before_relaxation": {"source": "a calculated one from the Open Quantum Materials Database", "space_group": "Cmc2_1", "cell": {"a": 4.36, "b": 16.599, "c": 7.643}, "sites": [["Sr", "4a", 0, 0.0326, 0], ["Sr", "4a", 0, 0.2062, 0.3342], ["Zn", "4a", 0, 0.4072, 0.148], ["As", "4a", 0, 0.1667, 0.7283], ["As", "4a", 0, 0.4369, 0.7955]]}}, "values": {"formation_energy_eV_per_atom": -1.153, "energy_above_hull_meV_per_atom": 5, "cohesive_energy_eV_per_atom": 3.49, "band_gap_eV": 0.86, "gap_is_direct": true, "least_direct_gap_eV": 0.86, "density_g_per_cm3": 4.84, "volume_Å3_per_atom": 26.79, "magnetic_order": "none", "dimensions_of_bonding": 3, "is_polar": true, "nearest_neighbours_Å": {"Zn–As": 2.55, "Sr–As": 3.01}, "neighbours": {"Sr1": "5 As (1 at 3.01, 2 at 3.09 and 2 at 3.14 Å) and 2 Zn at 3.18 Å [1 more As at 3.68 Å]", "Sr2": "5 As (1 at 3.07, 2 at 3.11 and 2 at 3.21 Å) [distorted SrAs₅ square pyramid]", "Zn": "4 As (2 at 2.55, 1 at 2.69 and 1 at 2.79 Å) and 2 Sr at 3.18 Å [ZnAs₄ tetrahedron, angles 103 to 116°]", "As1": "2 Zn at 2.55 Å (116° apart) and 4 Sr (1 at 3.01, 1 at 3.07 and 2 at 3.11 Å)", "As2": "2 Zn at 2.69 and 2.79 Å (124° apart) and 6 Sr (2 at 3.09, 2 at 3.14 and 2 at 3.21 Å)"}, "shortest_distances_of_other_pairs_Å": {"Sr–Sr": 3.78}, "lowest_mixture_of_other_formulas": [{"formula": "Sr5As4", "space_group": "Cmce", "share_of_atoms": 0.586, "formation_energy_eV_per_atom": -1.361, "structure_is_by_analogy": true}, {"formula": "SrZn2As2", "space_group": "P-3m1", "share_of_atoms": 0.349, "formation_energy_eV_per_atom": -0.813, "structure_is_from": "the Materials Project"}, {"formula": "Sr4Zn51", "space_group": "R-3", "share_of_atoms": 0.065, "formation_energy_eV_per_atom": -0.218, "structure_is_from": "the Materials Project"}], "energy_above_that_mixture_meV_per_atom": -57}, "notes_on_the_results": {"notes": ["Through its 5 As, Sr1 shares edges with 6 Sr and 4 Zn, and corners with 11 Sr (Sr–As–Sr 109 to 146°) and 2 Zn. Through its 5 As, Sr2 shares edges with 4 Sr and 3 Zn, and corners with 11 Sr (Sr–As–Sr 96 to 146°) and 4 Zn. Through its 4 As, Zn shares edges with 7 Sr, and corners with 6 Sr and 4 Zn (Zn–As–Zn 116 to 124°).", "The formation energy is relative to fcc Sr (ferromagnetic in r²SCAN+rVV10, unlike the real metal; the moments lower that metal by about 8 meV per Sr atom), hcp Zn and grey As.", "The crystal lies 5 meV per atom above another structure of this formula, one built by analogy with a form of Ba₂ZnAs₂, in space group Ibam. That structure has a formation energy of −1.158 eV per atom and 26.5 Å³ per atom, and is listed with 10 atoms in its primitive cell. On its own mesh of k-points, that structure's gap is 0.8 eV in r²SCAN+rVV10 (a full calculation, which looks between those k-points, may find it up to 1 eV narrower, or closed).", "The relaxed crystal is itself among the listed phases, one built by analogy with a form of Sr₂CdAs₂.", "No moments survive from a start with parallel spins.", "The band gap is direct, at Γ.", "At its size, the gap in r²SCAN+rVV10 is typically 20 to 40% too narrow, by our tests, and can be under half the real one."]}, "run_times": {"relaxation_and_ground_state": ["The learned potential PET-MAD, first guess at the structure, which DFT may not use (10 atoms): 12 s on 4 vCPUs (AMD EPYC).", "r²SCAN+rVV10 single point, 3 runs (10 atoms): from 17 s (40 k-points, spin-polarised) to 22 s (160 k-points) on 4 vCPUs (AMD EPYC), summing to 61 s.", "r²SCAN+rVV10 relaxation (10 atoms, 80 k-points, 6 steps): 7 s on 16 vCPUs (AMD EPYC).", "r²SCAN+rVV10 single point with band energies (10 atoms, 80 k-points, bands at 130 k-points): 18 s on 16 vCPUs (AMD EPYC).", "r²SCAN+rVV10 single point with band energies (10 atoms, 80 k-points, bands at 5 k-points): 16 s on 4 vCPUs (AMD EPYC).", "Together these used 13 vCPU-minutes."]}}